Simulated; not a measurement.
{"formula": "Ta2Ni9Au", "space_group": "P4/mmm", "property": "relaxed structure and formation energy", "method": {"name": "r²SCAN", "program": "dft", "known_error": "On magnetic metals in our tests, it missed measured formation enthalpies by 0.08 eV per atom and volumes by 2% on average. Its competing phases and elements may have used any of our builds. Put on one zero, their energies agreed within 0.13 meV per atom in nine of ten, but about one magnetic run in fifty ended in another state."}, "notes": ["A learned potential took the relaxation's first steps, and DFT finished it. No distortion of lower symmetry was looked for, except any that an order of spins or orbitals brings, so the crystal may be unstable against one.", "The values with spin–orbit coupling rest on a further run, with no atom moved and the spins started along c. All the others leave it out.", "The hull is built from a list of measured and predicted phases of these elements, in the same method. Most of those were relaxed by a learned potential and then loosely by DFT, which in a few left the potential's cell as it was.", "In our tests the cohesive energies of 22 transition metals missed by 0.4 eV per atom on average, and a compound carries its elements' errors in proportion.", "The states at the Fermi level are averaged over about 0.1 eV.", "A label such as Ni1 counts that element's sites, in the structure's order.", "The formation energy is relative to bcc Ta, ferromagnetic fcc Ni and fcc Au.", "Our list of phases has no other structure of this formula, so none was compared."], "caution": "Some of these results are doubtful; see the notes after them.", "structure": {"cell": {"a": 3.638, "c": 10.949}, "sites": [["Ta", "2g", 0, 0, 0.3294], ["Ni", "1c", 0.5, 0.5, 0], ["Ni", "2e", 0, 0.5, 0.5], ["Ni", "2h", 0.5, 0.5, 0.3377], ["Ni", "4i", 0, 0.5, 0.1739], ["Au", "1a", 0, 0, 0]], "relaxed_in": "r²SCAN", "before_relaxation": {"source": "a guess, made by putting other elements into a known structure and scaling its cell", "space_group": "P4/mmm", "cell": {"a": 3.674, "c": 10.91}, "sites": [["Ta", "2g", 0, 0, 0.3231], ["Ni", "1c", 0.5, 0.5, 0], ["Ni", "2e", 0, 0.5, 0.5], ["Ni", "2h", 0.5, 0.5, 0.333], ["Ni", "4i", 0, 0.5, 0.1626], ["Au", "1a", 0, 0, 0]]}}, "values": {"formation_energy_eV_per_atom": -0.2, "energy_above_hull_meV_per_atom": 32, "cohesive_energy_eV_per_atom": 5.3, "band_gap_eV": 0.0, "states_at_fermi_level_per_eV_per_atom": 0.25, "unenhanced_sommerfeld_coefficient_mJ_per_K2_per_mol_of_atoms": 0.6, "density_g_per_cm3": 12.45, "volume_Å3_per_atom": 12.08, "magnetic_order": "ferromagnetic", "kind_of_order_is_decided_in_this_method": false, "net_moment_μB_per_formula_unit": 0.13, "formation_energy_with_spin_orbit_eV_per_atom": -0.209, "band_gap_with_spin_orbit_eV": 0.0, "dimensions_of_bonding": 3, "is_polar": false, "nearest_neighbours_Å": {"Ta–Ni": 2.49, "Ni–Ni": 2.54, "Ni–Au": 2.57}, "neighbours": {"Ta": "12 Ni (4 at 2.49, 4 at 2.57 and 4 at 2.61 Å) [cuboctahedron]", "Ni1": "4 Au at 2.57 Å and 8 Ni at 2.63 Å [cuboctahedron]", "Ni2": "8 Ni (4 at 2.54 and 4 at 2.57 Å) and 4 Ta at 2.61 Å [cuboctahedron]", "Ni3": "8 Ni (4 at 2.54 and 4 at 2.55 Å) and 4 Ta at 2.57 Å [cuboctahedron]", "Ni4": "2 Ta at 2.49 Å, 8 Ni (2 at 2.55, 4 at 2.57 and 2 at 2.63 Å) and 2 Au at 2.63 Å [cuboctahedron]", "Au": "12 Ni (4 at 2.57 and 8 at 2.63 Å) [cuboctahedron]"}, "shortest_distances_of_other_pairs_Å": {"Ta–Au": 3.61, "Ta–Ta": 3.64, "Au–Au": 3.64}, "lowest_mixture_of_other_formulas": [{"formula": "TaNi4Au", "space_group": "F-43m", "share_of_atoms": 0.5, "formation_energy_eV_per_atom": -0.237, "structure_is_from": "Alexandria"}, {"formula": "TaNi3", "space_group": "I4/mmm", "share_of_atoms": 0.333, "formation_energy_eV_per_atom": -0.341, "structure_is_from": "the Materials Project"}, {"formula": "Ni", "share_of_atoms": 0.167}], "energy_above_that_mixture_meV_per_atom": 32}, "notes_on_the_results": {"notes": ["The magnetic order is undecided, since the lowest states are too close to rank with confidence. DFT often gives a metal weak moments that the real one lacks, so this one's may not be real.", "Its states at the Fermi level have no value with spin–orbit coupling, since the ground state and the further runs with it and without it don't all have the same net moment, which may or may not be the coupling's doing."]}, "run_times": {"relaxation_and_ground_state": ["The learned potential PET-OMat, first guess at the structure, which DFT may not use (12 atoms): 10 s on 4 vCPUs (Intel Xeon).", "r²SCAN single point, 7 runs (12 atoms): from 10 s (256 k-points, light settings) to 26 s (784 k-points) on 4 vCPUs (AMD EPYC), summing to 2.2 min.", "r²SCAN single point, 9 runs (spin-polarised): from 12 s (24 atoms, 128 k-points, light settings) to 43 s (24 atoms, 392 k-points) on 16 vCPUs (AMD EPYC), summing to 3.2 min.", "r²SCAN relaxation (12 atoms, 256 k-points, 7 steps): 7 s on 16 vCPUs (AMD EPYC).", "r²SCAN single point, 6 runs (spin-polarised): from 90 s (24 atoms, 128 k-points, light settings) to 12 min (24 atoms, 392 k-points) on 16 vCPUs (AMD EPYC), summing to 32 min.", "r²SCAN single point with band energies (12 atoms, 784 k-points, bands at 156 k-points, spin-polarised): 26 s on 16 vCPUs (AMD EPYC).", "r²SCAN single point with density of states (12 atoms, 128 k-points, 1,024-point k-mesh for the density of states, spin-polarised): 13 s on 16 vCPUs (AMD EPYC).", "r²SCAN+SOC single point with density of states (12 atoms, 128 k-points, 1,024-point k-mesh for the density of states): 35 s on 16 vCPUs (AMD EPYC).", "Together these used 9.9 vCPU-hours."]}}